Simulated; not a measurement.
{"formula": "Cu5PS4Cl2", "space_group": "Amm2", "property": "orbital make-up of the electronic states", "method": {"name": "r²SCAN, with Löwdin's projections of the states", "program": "our DFT code", "known_error": "In our tests on 61 crystals, our DFT code and VASP agreed within 0.05 eV on a centre and 1 point on a share nine times in ten, but another choice of orbitals often changes a share by 10 to 60% of itself, and typically moves a centre by 0.1 eV, or by 0.3 for an early metal's d and 0.7 for a metal's p."}, "notes": ["Our DFT code projects the states on free atoms' orbitals, made orthogonal by Löwdin's method, and our own script averages over energy, so counts and shares are approximate.", "A shell's centre is the mean energy of the middle 80% of its filled states, over all its element's atoms, and its marks are the means around their 10% and 90% points. Its count includes its share of the bonds, so a formally empty shell has one too.", "Energies are from the valence-band top, and states are counted down to −12 eV, or −17 for P 3p, S 3p and Cl 3p. A shell may have gaps between its marks, so its centre is a mean and needn't be a level. Weight in a distant band can pull a mark far out, and the centre too.", "The shares of the highest filled and the lowest empty state are means over any states that are degenerate with them. Those within 0.3 eV can differ, since a flatter band nearby can outweigh that state.", "The rest of the states lies in shells that aren't named, such as most elements' outer s, or in no orbital, as between the atoms. At the lowest empty state it is so large that the named shells are a poor description. Most metals' empty p shells aren't projected on, so their neighbours' counts and shares take in part of that weight.", "The remaining notes are on the crystal's structure and ground state.", "r²SCAN binds monovalent Cu in halides too weakly against divalent Cu and the metal, by 0.3 to 0.5 eV for each Cu atom in our tests against measurement. So it makes the real CuCl, CuBr and CuI unstable, and halides with less Cu too stable.", "r²SCAN puts Cu's and Ag's filled d levels too high, so such a compound's gap is typically 0.6 to 1.1 eV too narrow, and can close."], "structure": {"cell": {"a": 6.869, "b": 10.42, "c": 5.725}, "sites": [["Cu", "2a", 0, 0, 0], ["Cu", "8f", 0.301, 0.1664, 0.5003], ["P", "2b", 0.5, 0, 0.9529], ["S", "4c", 0.2522, 0, 0.7459], ["S", "4e", 0.5, 0.1681, 0.1542], ["Cl", "4d", 0, 0.1648, 0.2915]], "relaxed_in": "r²SCAN", "starting_structure": "a calculated one from the Alexandria database"}, "values": {"filled_shells": {"Cu 3d": {"electrons_per_atom": 9.8, "centre_eV": -1.67, "lower_mark_eV": -3.5, "upper_mark_eV": -0.7}, "P 3p": {"electrons_per_atom": 2.9, "centre_eV": null, "lower_mark_eV": null, "upper_mark_eV": -2.7}, "S 3p": {"electrons_per_atom": 4.6, "centre_eV": -4.72, "lower_mark_eV": null, "upper_mark_eV": -0.9}, "Cl 3p": {"electrons_per_atom": 5.6, "centre_eV": -4.05, "lower_mark_eV": -5.6, "upper_mark_eV": -1.1}}, "shares_within_0.3_eV_of_the_valence_band_top_percent": {"Cu 3d": 61, "S 3p": 26, "Cl 3p": 10, "the rest": 3}, "shares_within_0.3_eV_of_the_conduction_band_bottom_percent": {"S 3p": 42, "Cu 3d": 12, "P 3p": 5, "Cl 3p": 2, "the rest": 39}, "shares_of_the_highest_filled_state_percent": {"Cu 3d": 58, "S 3p": 27, "Cl 3p": 13, "the rest": 2}, "shares_of_the_lowest_empty_state_percent": {"S 3p": 18, "P 3p": 3, "Cu 3d": 2, "the rest": 78}}, "ground_state": {"method": "r²SCAN", "program": "our DFT code", "energy_above_hull_meV_per_atom": 46, "magnetic_order": "none"}, "notes_on_the_results": {"notes": ["Part of P 3p lies far down, among the s bands, which pull its lower mark down to −14.8 eV, and can pull its centre too, which comes out at −8.50 eV, so neither is given as a value.", "Part of S 3p lies far down, among the s bands, which pull its lower mark down to −7.5 eV, so that isn't given as a value."]}, "run_times": {"this_property": ["Our DFT code, r²SCAN single point with density of states (12 atoms, 100 k-points, 968-point k-mesh for the density of states): 35 s on 16 vCPUs (Intel Xeon)."]}}